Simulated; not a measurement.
{"formula": "Sr2AuIn", "space_group": "P2_1/m", "property": "optical response and colour of a metal", "method": {"name": "r²SCAN", "program": "dft", "known_error": "In our tests on 21 metals, its reflectance near 633 nm missed the measured one by 4 percentage points in the median, but by 19 to 28 in copper, TiN and AuAl₂, and in an earlier test by 38 in VN."}, "notes": ["The spectrum is that of independent particles, without local fields or spin–orbit coupling. The free electrons' damping isn't calculated, but taken as 0.1 eV. The transitions between bands are smeared by 0.1 eV, and their lifetimes, which would smooth peaks and dips, are left out.", "A reflectance is a flat surface's at normal incidence, and the colour is that of its mirror reflection in daylight. They and ε are means over polarisations. The film is free-standing and has that mean ε, and the sunlight is AM1.5G. The sphere is far smaller than the wavelength, and a value for a range is a mean over photon energy. The dip is the lowest clear local minimum from 390 to 750 nm, and its place is only rough.", "r²SCAN puts the filled d bands of Au too high, so any transitions from them begin too low, in a true metal by some tenths of an eV.", "The lowest plasmon is taken as the first energy at which ε₁ rises through zero with an ε₂ under 2, or under 5 if that zero is sharp. The strongest peak of energy loss can lie far higher."], "values": {"unscreened_plasma_energy_of_free_electrons_eV": 3.27, "least_unscreened_plasma_energy_over_polarisations_eV": 2.01, "polarisation_of_plasmon_and_onset": "in the direction in which the crystal conducts best", "lowest_plasmon_eV": 3.98, "interband_onset_eV": null, "width_of_clear_window_above_plasmon_eV": 0.0, "reflectance_percent": {"450 nm": 41, "550 nm": 62, "633 nm": 67, "650 nm": 68}, "permittivity_at_633_nm": {"ε1": -8.6, "ε2": 8.5}, "dip_in_reflectance": {"wavelength_nm": 410, "reflectance_percent": 29}, "interband_ε2": {"0.5 eV": 56, "0.75 eV": 41, "1 eV": 35, "1.25 eV": 21, "1.5 eV": 17, "2 eV": 7.9, "3 eV": 3.6, "5 eV": 5.3}, "plasmonic_quality_−ε1/ε2_at_633_nm": 1.0, "colour_CIELAB": {"L*": 83, "a*": -4, "b*": 19, "C*": 19}, "sunlight_absorbed_by_an_opaque_piece_percent": 37, "daylight_through_a_10_nm_film_percent": 51, "width_of_hyperbolic_range_eV": 0.0, "absorption_of_a_small_sphere_in_water_um2_per_um3": {"400 to 700 nm": 44, "700 to 1350 nm": 5.8}, "mean_interband_ε2_from_800_to_2500_nm": 33}, "structure": {"cell": {"a": 6.435, "b": 4.601, "c": 9.352, "beta": 107.3}, "sites": [["Sr", "2e", 0.1978, 0.25, 0.417], ["Sr", "2e", 0.7272, 0.25, 0.9389], ["Au", "2e", 0.1492, 0.25, 0.787], ["In", "2e", 0.6414, 0.25, 0.2856]], "relaxed_in": "r²SCAN", "starting_structure": "a calculated one from the Alexandria database"}, "ground_state": {"method": "r²SCAN", "program": "dft", "energy_above_hull_meV_per_atom": 68, "magnetic_order": "none"}, "notes_on_the_results": {"notes": ["The free electrons' plasma energy is 3.27 eV (4.8 along b, 2.2 nearly perpendicular to the bc plane and 2.0 at 7° from c). The plasmon is given for light polarised in the direction in which the crystal conducts best. With the transitions between bands, the lowest plasmon lies at 3.98 eV, where that polarisation's ε₁ rises through zero and ε₂, with the free electrons' part, is 2.2. With such a loss a zero counts only if its width is under a fifth of its energy, and this one's width is 0.78 eV.", "Up to 8 eV, the mean ε₂ of the transitions between bands has local peaks of 5.6 at 3.3 eV and 5.4 at 5.1 eV. For light polarised in the direction in which the crystal conducts best, the ε₂ of the transitions between bands is already over 1 at 0.3 eV, the lowest energy that is looked at, so no onset is given. It is over 1 at the plasmon, so no clear window, in which it would stay under 1, opens there.", "At 633 nm, by axis, ε is −11 + 6.5i along b, −9.5 + 14i at 20° from a and −5.2 + 5.5i at 37° from c. Depending on the polarisation, the reflectance runs from 59 to 76%, a contrast of 17 points.", "Between 0.5 and 5 eV, a small sphere of it in water absorbs with its most prominent peak at 2.64 eV, where its cross-section for each volume is 76 μm² per μm³ and ε is −3.4 + 2.7i for the polarisation that absorbs most. The sphere's plasmon needs ε₁ near −3.5 and a small ε₂.", "From 2.94 eV to 4.30 eV, ε₁ is negative for one polarisation and positive for another, and that is the widest of several such stretches. But to count as hyperbolic it has to be larger in size than ε₂ in both, and no such range is 0.05 eV wide. Within that stretch it comes nearest at 3.60 eV, where ε is −3.6 + 5.4i at 22° from a and 2.3 + 2.4i at 40° from c."]}, "run_times": {"this_property": ["r²SCAN single point with independent-particle optics (8 atoms, 240 k-points, 120-point k-mesh for the optics, 145 bands, k·p interpolation between the k-points): 2.4 min on 4 vCPUs (AMD EPYC)."]}}